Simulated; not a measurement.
{"formula": "NaPrO2", "space_group": "I4_1/amd", "property": "doping limits", "method": {"name": "r²SCAN supercells of the charged native defects, at one k-point, corrected for their size, and set against HSE06's band edges", "program": "VASP 6.6.1, with our DFT code for the band edges and the permittivity, and pydefect 0.10.1 for the correction", "known_error": "Where two crystals' limits differed by 0.75 eV or more, the one with the lower value had reached the higher measured carrier density in 26 of 26 p-type pairs, mostly against three oxides, and 36 of 47 n-type ones, and in wide gaps the limits can be too hopeful by 0.7 eV or more."}, "notes": ["The limits are from vacancies of Na, Pr and O; interstitial Na, Pr and O; the antisites O on Na, O on Pr, Na on O, Pr on O, Pr on Na and Na on Pr. Net charges are in brackets, with any spin. With its electrons paired, each is taken at its usual charges, or, if it has none, at growing charges of both signs, up to one that is too great for it, and beyond 4 only as far as its ions' full charges lead. Unpaired electrons are tried where one of those states has a level for them. A listed state needn't be the defect's stable one anywhere in the gap, and at a high charge may include carriers that the host traps beside it. The supercell has 64 atoms, and its images lie 9.6 Å apart. There, at one mean-value k-point, away from Γ, VASP relaxed 60 defect structures with PBEsol, and then, with r²SCAN, each defect's best at each charge that it held. A relaxation stops, often at its first step in the second functional, once it is predicted to gain under 4 meV more in the first or 8 meV in the second, and that gain is counted. One that runs out of steps may have up to 50 meV left. The size correction (after Kumagai and Oba) uses a static permittivity of 14 to 27 by axis.", "A limit is the Fermi level at which the first of these native defects costs nothing, and says nothing of whether a dopant dissolves or is shallow.", "The remaining notes are on the crystal's structure and ground state.", "Pr is calculated as trivalent, with its 4f electrons held in the core, so their moment and levels are left out. Its PAW file is pslibrary's, regenerated with an added f projector that was set by agreement with VASP.", "Pr's filled 4f level can really lie above the anions' bands, and narrow the gap greatly.", "The gap in r²SCAN is usually too narrow, unless a real 4f level lies inside it."], "caution": "Some of these results are doubtful; see the notes after them.", "structure": {"origin_choice": 2, "cell": {"a": 4.784, "c": 11.135}, "sites": [["Na", "4a", 0, 0.75, 0.125], ["Pr", "4b", 0, 0.25, 0.375], ["O", "8e", 0, 0.25, 0.156]], "relaxed_in": "r²SCAN", "starting_structure": "a calculated one from the Materials Project"}, "values": {"host_band_gap_eV": 4.74, "p_type_limit_above_valence_band_eV": 0.81, "n_type_limit_below_conduction_band_eV": 0.37, "growth_for_these_limits": "the best for each doping"}, "ground_state": {"method": "r²SCAN", "program": "our DFT code", "energy_above_hull_meV_per_atom": 0, "magnetic_order_without_4f_moments": "none"}, "notes_on_the_results": {"notes": ["Aligned by the mean electrostatic potential, HSE06's valence-band top lies 0.74 eV below r²SCAN's, and its conduction-band bottom 0.11 eV above r²SCAN's, whose gap is 3.89 eV with the supercell's settings. The 4f electrons of Pr are held in the core, so any band edge, level or trapping that they would bring is left out. The chemical potentials are bounded by the crystal's competing phases, calculated in our DFT code with r²SCAN at 0 K, and by O₂ at 1000 K and 1 bar, with free energies from CODATA and the NIST-JANAF tables. Any lower form of its own formula is ignored.", "p-type limit: 0.81 eV, counted from the valence-band top into the gap. With the Fermi level there, interstitial Na (+) and Pr on Na (2+) cost nothing. This is in the growth that favours p-type doping most, with chemical potentials, counted from the elements at 0 K, of −1.57 eV for Na, −7.49 eV for Pr and −1.10 eV for O, in equilibrium with O₂ gas at 1000 K and 1 bar.", "In that growth, with the Fermi level at the valence-band top, the formation energies, in the order in which the donors would pin it, are −0.81 eV for interstitial Na (+), −1.63 eV for Pr on Na (2+), −0.70 eV for the O vacancy (2+), −0.91 eV for Na on O (3+), −0.16 eV for interstitial Pr (3+), 1.24 eV for Na on O (2+, spin 1/2), 2.88 eV for O on Na (2+, spin 1/2), 1.66 eV for the O vacancy (+, spin 1/2), 5.31 eV for Pr on O (3+), 3.85 eV for interstitial Pr (2+, spin 1/2), 2.72 eV for Pr on Na (+, spin 1/2), 3.34 eV for O on Na (+), 4.81 eV for Na on O (+) and 5.26 eV for O on Pr (+, spin 1). For Pr on O (+), Pr on O (5+), Pr on O (4+) and Pr on O (2+) there is only a rough estimate from PBEsol, by which each would pin the Fermi level later. Interstitial Na (+) has 4 O at 2.20 to 2.64 Å and 2 Na at 2.49 Å, and 2 Na atoms have moved 0.7 Å away from it.", "n-type limit: 0.37 eV, counted from the conduction-band bottom into the gap. With the Fermi level there, Na on Pr (2−) costs nothing. This is in the growth that favours n-type doping most, with chemical potentials, counted from the elements at 0 K, of 0.00 eV for Na, −1.71 eV for Pr and −4.78 eV for O, in equilibrium with elemental Na and solid Pr₂O₃ from the Materials Project.", "In that growth, with the Fermi level at the conduction-band bottom, the formation energies, in the order in which the acceptors would pin it, are −0.74 eV for Na on Pr (2−), −0.21 eV for the Na vacancy (−), 0.47 eV for the Pr vacancy (3−), 0.91 eV for O on Na (3−), 1.56 eV for O on Pr (5−), 0.81 eV for interstitial O (2−), 3.19 eV for O on Pr (4−, spin 1/2), 3.07 eV for O on Na (2−, spin 1/2), 3.54 eV for the Pr vacancy (2−, spin 1/2), 5.90 eV for O on Pr (3−), 2.80 eV for Na on Pr (−, spin 1/2), 3.09 eV for interstitial O (−, spin 1/2), 9.54 eV for Pr on O (3−), 8.49 eV for O on Pr (2−, spin 1/2), 8.89 eV for Pr on O (2−, spin 1/2), 4.69 eV for O on Na (−), 8.57 eV for Pr on O (−) and 11.73 eV for O on Pr (−). Where a defect costs more at a greater charge, by these energies it never takes that charge with the Fermi level in the gap. For a lower form of Pr on O (2−, spin 1/2) there is only a rough estimate from PBEsol, by which it would pin the Fermi level later. Na on Pr (2−) has 6 O at 2.46 to 2.81 Å, where Pr had 6 O at 2.42 Å.", "HSE06 often falls short in a gap this wide. DD-RSH-CAM, a hybrid whose exact exchange follows the crystal's screening in r²SCAN, puts the band edges 6.3 eV apart, by our DFT code and without spin–orbit coupling. In oxides that is often 0.5 eV or more too wide. With its edges in place of HSE06's, the same defects would give a p-type limit of 1.99 eV and an n-type limit of 0.75 eV. In our tests on four oxides and nitrides, published n-type limits lay within about 0.2 eV of DD-RSH-CAM's, and three p-type ones between the two hybrids'.", "O on Na (3+), O on Pr (3+) and O on Pr (2+) are left out, since each doesn't hold that charge here, and takes electrons from the valence band or from distant atoms. Na on O (−) is left out, since it doesn't hold that charge here, and gives electrons to the conduction band or to distant atoms. Whether a defect holds a charge was tested only in PBEsol or r²SCAN, so a state that is left out might be held with the Fermi level between r²SCAN's band edge and HSE06's.", "The remaining notes are on the crystal's structure and ground state.", "Learned potentials relaxed some other structures of this formula and put them higher, and DFT didn't calculate them, so one may still be lower."]}, "run_times": {"this_property": ["Our DFT code, r²SCAN single point (8 atoms, 75 k-points): 6 s on 4 vCPUs (Intel Xeon).", "Our DFT code, HSE06 single point with band energies (8 atoms, 75 k-points, bands at 2 k-points): 24 s on 16 vCPUs (AMD EPYC).", "Our DFT code, r²SCAN single point with band energies (8 atoms, 147 k-points, bands at 4 k-points): 8 s on 4 vCPUs (Intel Xeon).", "Our DFT code, r²SCAN DFPT Γ-point phonons, permittivity and Born charges with their ground state (8 atoms, 75 k-points, 144-point k-mesh for the field's response in a reduced basis, 384-point k-mesh for the sum of the electric susceptibility): 3.3 min on 4 vCPUs (AMD EPYC).", "pydefect, finite-size charge corrections, 94 runs: 1 to 4 s each on 4 vCPUs, summing to 3.6 min.", "Our DFT code, r²SCAN DFPT permittivity and Born charges with their ground state (8 atoms, 75 k-points, 144-point k-mesh for the field's response in a reduced basis, 384-point k-mesh for the sum of the electric susceptibility): 1.9 min on 4 vCPUs (AMD EPYC).", "Our DFT code, RPA@r²SCAN dielectric matrix at one q-point with its ground state (8 atoms, 9 k-points, 1,144 empty bands, 150 eV screening cutoff): 17 s on 16 vCPUs (Intel Xeon).", "Our DFT code, DD-RSH-CAM single point (8 atoms, 75 k-points): 17 s on 16 vCPUs (Intel Xeon).", "Our DFT code, DD-RSH-CAM's screened stand-in single point with band energies (8 atoms, 75 k-points, bands at 2 k-points): 34 s on 16 vCPUs (Intel Xeon).", "Its runs, timed or not, include those on the perfect crystal, and any on an element, but not those behind its hull of competing phases."]}}